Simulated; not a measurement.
{"film": "amorphous Ta₃N₅", "guest": "Rh", "method": "Plane-wave PAW DFT in our DFT code, at Γ, in fixed periodic cells with one added atom of the guest. Many starts were proposed by a learned potential, and r²SCAN found every structure here, with a cutoff of 330 eV, coarse grids and a held total spin. Energies are single points at those structures, with a free spin and the program's search for lower electronic states, in r²SCAN, r²SCAN+rVV10 and PBEsol at 570 eV, and in HSE06 and DD-PBE0 at 510 eV. (The cutoffs are smooth, and the program's warnings quote their upper ends, 10% higher.) Another method may prefer another site, spin or path than r²SCAN's. DD-PBE0 is PBE0 with 1/ε∞ of exact exchange, here 0.11. A full shell with a wide gap was tested for a magnetic state only in r²SCAN. There is no spin–orbit coupling, and no thermal or zero-point term. A cell's highest filled and lowest empty Kohn–Sham levels are given where they lie at the guest, shifted for its images, which can put them outside the gap.", "cells": "The film is modelled by 5 periodic cells, with no surface, which were chosen from 8 for a low energy and a wide gap. They were quenched from the melt, with springs to keep hot anions from pairing: 3 by the learned potential NEP89, under 1 GPa, at a median of about 40 K/ps and 2 by the learned potential PET-MAD-S 1.6 at a median of about 300 K/ps. The learned potential PET-MAD-S 1.6 then annealed each briefly and kept whichever of 230 or more local disturbances lowered it, and r²SCAN+rVV10 relaxed it to zero stress. This record uses 2 of them.", "check_against_measurements": "We found no measured energy of solution or charge level to check these against. Ten ions' bonds in silica, two silicate glasses and As₂Se₃ were a mean of 3.7% from those in X-ray absorption, and mostly too long, which missed our mark of 3%. The measured ions have compensating charges nearby, which these lack, and six are in a glass of another composition.", "known_errors": "Cells scatter by a median 0.14 eV, and in 10 trials another seed's first search moved the stablest energy by a mean of 0.15 eV (each about 6% of a typical one), and at worst by 0.65 eV. In cells four times as large, 9 energies at charge +1 moved by a mean of 0.02 eV (about 1%), 16 at +2 by 0.10 eV (2%), and 10 at higher charges by 0.25 eV (5%), and at worst by 0.53 eV. About a tenth of charged sites have a potential that is centred away from the guest, and can be further off. VASP's r²SCAN, at the same structures, differed from 21 energies of solution by a mean of 0.04 eV (1.5%). A search twice as hard found a site over 0.1 eV lower for 16 of 81 charges, and ended that much higher for 3. Real films have rarer and deeper sites, and other defects, than a few small cells do, and their density may differ.", "film_alone": {"atoms_in_a_cell": {"N": 70, "Ta": 42}, "density_g_per_cm3": 10.28, "r²SCAN_permittivity_at_Γ_as_a_median_of_three_cells": {"static": 42.15, "optical": 8.98}, "gap_at_Γ_eV": {"r²SCAN": 1.71, "r²SCAN+rVV10": 1.7, "PBEsol": 1.41, "HSE06": 2.33, "DD-PBE0": 2.14}}, "definitions": "An energy of solution is that of moving one atom from its own crystal (fcc Rh, relaxed in each semilocal method on a dense mesh), or from the vacuum, to the lowest site found in a cell. Any electrons go to or from the middle of that method's gap. A real contact sets another Fermi level, and each eV higher adds the charge × 1 eV, so a negative energy needn't mean that the metal dissolves. A charge is the whole cell's, and needn't be the guest's oxidation state. Its images are corrected by Kumagai and Oba's scheme. Charges from −1 to +3 were tried. A learned potential relaxed over 100 starts in a cell, in its voids and its bonds, and at each charge r²SCAN relaxed the lowest few and some others. The guest replaces no atom, so a slow reaction with the film could end lower. A charge has values only if r²SCAN leaves no loose electron, hole or spin in the film in at least half of the cells, though the film's own bonds may take up or give a pair of electrons. A level under 0 or over the gap lies in a band. Two of the film's atoms count as bonded up to 0.33 Å over their covalent radii's sum, unless both are Si, Ge, B or P and they share two or more N, O or C neighbours. A bond is listed as broken or made only if their distance also changes by over 0.5 Å, and a metal's contacts with metals, Si or Ge aren't listed.", "stablest_charge_at_mid-gap": {"r²SCAN": "+3", "r²SCAN+rVV10": "+3", "PBEsol": "+3", "HSE06": "+3", "DD-PBE0": "+3"}, "its_mean_energy_of_solution_eV": {"from_its_crystal": {"r²SCAN": -0.41, "r²SCAN+rVV10": -0.55, "PBEsol": -0.54}, "from_the_free_atom": {"r²SCAN": -5.81, "r²SCAN+rVV10": -6.34, "PBEsol": -7.22, "HSE06": -5.54, "DD-PBE0": -5.68}}, "references'_moments_μB": {"the_free_atom": 3.0}, "mean_charge_levels_over_the_valence_edge_eV": {"r²SCAN": {"+3/+1": 0.96, "+1/−1": 1.37}, "r²SCAN+rVV10": {"+3/+1": 0.94, "+1/−1": 1.36}, "PBEsol": {"+3/+1": 0.78, "+1/−1": 1.09}, "HSE06": {"+3/+1": 1.4, "+1/−1": 1.83}, "DD-PBE0": {"+3/+1": 1.19, "+1/−1": 1.6}}, "methods_agree_on": {"the_stablest_charge": true, "the_sign_from_its_crystal": true, "the_sign_from_the_free_atom": true}, "by_charge": {"−1": {"mean_from_its_crystal_eV": {"r²SCAN": 0.83, "r²SCAN+rVV10": 0.65, "PBEsol": 0.36}, "mean_from_the_free_atom_eV": {"r²SCAN": -4.57, "r²SCAN+rVV10": -5.14, "PBEsol": -6.31, "HSE06": -3.73, "DD-PBE0": -4.4}, "r²SCAN_lowest_sites": {"cell 1": {"from_its_crystal_eV": 0.99, "charge_correction_in_that_eV": 0.04, "film's_bonds_changed": {"broken": {"Ta–N": 1}, "made": {"Ta–N": 2}}, "neighbours_Å": "N 2.03, N 2.05, N 2.09, N 2.20, N 2.38, Ta 2.60", "guest's_Bader_charge_e": 0.52, "cell's_moment_μB": 0, "atoms_within_3.6_Å_of_the_guest_xyz": "N 0.40 1.86 0.71; N 1.91 0.44 -0.60; N -1.79 -0.19 1.06; N -0.65 -1.36 -1.60; N -1.33 1.59 -1.17; Ta 0.57 2.12 -1.41; Ta 1.88 0.96 1.78; Ta -2.50 1.59 0.43; Ta 0.36 -3.06 -1.17; Ta -1.30 -0.35 3.02; N 0.88 0.90 -3.06; N 2.64 -1.09 1.67; N -0.05 1.24 3.14; N 0.38 -3.42 0.70"}, "cell 2": {"from_its_crystal_eV": 0.68, "charge_correction_in_that_eV": 0.04, "film's_bonds_changed": "none", "neighbours_Å": "N 2.10, N 2.11, N 2.12, N 2.52, Ta 2.67", "guest's_Bader_charge_e": -0.04, "cell's_moment_μB": 0, "highest_filled_level": {"over_the_film's_valence_edge_eV": 0.41, "share_on_the_guest": 0.33}, "atoms_within_3.6_Å_of_the_guest_xyz": "N 0.72 -0.66 1.86; N -0.78 -1.75 -0.90; N -1.18 1.49 -0.95; N 1.88 -0.67 -1.53; Ta 2.20 0.93 1.18; Ta -2.64 0.65 0.13; Ta -0.20 2.75 0.42; Ta -0.51 0.70 2.70; Ta 1.12 -2.50 -1.15; N 2.03 2.27 -0.48; N -2.09 1.56 1.81; N 0.73 2.27 2.26; Ta -1.55 -1.21 -2.70; N 3.40 -0.46 0.53; N -3.14 -1.18 1.01; Ta 0.76 -2.62 2.25; N -1.19 -2.88 1.76"}}}, "+1": {"mean_from_its_crystal_eV": {"r²SCAN": -0.19, "r²SCAN+rVV10": -0.37, "PBEsol": -0.4}, "mean_from_the_free_atom_eV": {"r²SCAN": -5.6, "r²SCAN+rVV10": -6.15, "PBEsol": -7.08, "HSE06": -5.06, "DD-PBE0": -5.45}, "r²SCAN_lowest_sites": {"cell 1": {"from_its_crystal_eV": -0.1, "charge_correction_in_that_eV": 0.03, "film's_bonds_changed": "none", "neighbours_Å": "N 2.05, N 2.10, N 2.17, N 2.43, N 2.57, Ta 2.78", "guest's_Bader_charge_e": 0.52, "cell's_moment_μB": 0, "highest_filled_level": {"over_the_film's_valence_edge_eV": 0.18, "share_on_the_guest": 0.31}, "atoms_within_3.6_Å_of_the_guest_xyz": "N -1.41 -0.23 -1.47; N 0.20 -1.91 -0.86; N -1.06 1.61 1.00; N 2.16 0.59 0.93; N -1.92 -0.96 1.42; Ta -1.83 -1.96 -0.32; Ta 2.32 1.05 -1.12; Ta 0.26 -0.99 -2.77; Ta -0.54 3.01 -0.12; N 1.04 0.83 -2.77; N 1.51 2.83 -0.72; N 2.95 -1.09 -0.98; Ta -2.44 0.74 2.14; N -0.56 -3.08 1.47; N -1.08 2.71 -2.08"}, "cell 2": {"from_its_crystal_eV": -0.29, "film's_bonds_changed": {"broken": {"Ta–N": 1}, "made": {"Ta–N": 4}}, "neighbours_Å": "N 2.02, N 2.09, N 2.18, N 2.21, Ta 2.60", "guest's_Bader_charge_e": 0.45, "cell's_moment_μB": 0, "highest_filled_level": {"over_the_film's_valence_edge_eV": 0.04, "share_on_the_guest": 0.4}, "atoms_within_3.6_Å_of_the_guest_xyz": "N 1.08 -1.14 -1.28; N 0.86 1.67 -0.91; N -0.17 -1.98 0.90; N -0.92 1.41 1.43; Ta 0.42 -0.74 2.46; Ta 2.60 -0.66 -0.08; N -2.46 0.77 -0.96; Ta -0.33 -2.72 -1.02; N 2.26 0.20 1.89; Ta 0.40 2.88 0.69; Ta 1.21 -0.02 -3.01; N -1.46 -0.92 2.92; N -2.45 -2.34 -0.35; N -0.61 0.93 -3.22; Ta -2.98 1.63 0.74; N -1.23 -1.91 -2.67"}}}, "+2": {"mean_from_its_crystal_eV": {"r²SCAN": -0.24, "r²SCAN+rVV10": -0.4, "PBEsol": -0.42}, "mean_from_the_free_atom_eV": {"r²SCAN": -5.65, "r²SCAN+rVV10": -6.19, "PBEsol": -7.1, "HSE06": -5.24, "DD-PBE0": -5.48}, "r²SCAN_lowest_sites": {"cell 1": {"from_its_crystal_eV": 0.07, "charge_correction_in_that_eV": 0.07, "film's_bonds_changed": {"made": {"Ta–N": 1}}, "neighbours_Å": "N 2.06, N 2.07, N 2.08, N 2.21, N 2.21, Ta 2.59", "guest's_Bader_charge_e": 0.74, "cell's_moment_μB": 1.0, "guest's_Hirshfeld_moment_μB": 0.52, "lowest_empty_level": {"over_the_film's_valence_edge_eV": 1.01, "share_on_the_guest": 0.39}, "atoms_within_3.6_Å_of_the_guest_xyz": "N 0.45 1.84 0.79; N 1.94 0.45 -0.57; N -1.76 -0.21 1.10; N -0.67 -1.38 -1.58; N -1.23 1.51 -1.04; Ta 0.64 2.12 -1.34; Ta 1.93 0.97 1.84; Ta -2.49 1.59 0.52; N 0.92 0.92 -3.01; N 2.60 -1.08 1.69; Ta 0.39 -3.06 -1.13; Ta -1.27 -0.35 3.09; N -0.02 1.21 3.20; N 0.40 -3.34 0.75"}, "cell 2": {"from_its_crystal_eV": -0.55, "charge_correction_in_that_eV": 0.04, "film's_bonds_changed": {"broken": {"Ta–N": 9}, "made": {"Ta–N": 8}}, "neighbours_Å": "N 2.01, N 2.07, N 2.09, N 2.20, N 2.21", "guest's_Bader_charge_e": 0.78, "cell's_moment_μB": 1.0, "guest's_Hirshfeld_moment_μB": 0.58, "highest_filled_level": {"over_the_film's_valence_edge_eV": 0.72, "share_on_the_guest": 0.36}, "atoms_within_3.6_Å_of_the_guest_xyz": "N 0.20 -1.84 0.79; N 1.20 -0.85 -1.46; N -0.37 1.85 -0.89; N -1.27 0.90 1.56; N 1.31 1.53 0.89; Ta -2.23 1.58 -0.13; Ta 0.44 0.99 2.60; Ta 2.07 -2.03 0.11; N -3.06 -0.43 0.11; N 2.89 -0.74 1.27; Ta 1.49 2.81 -0.68; Ta 0.35 -2.37 -2.47; N -2.50 0.92 -2.20; N 0.65 -0.79 3.35; N -1.73 -2.07 -2.32; Ta -0.68 1.92 -2.95; Ta -2.93 -0.30 2.05; Ta -0.15 -2.54 2.54; Ta 1.93 0.24 -3.03"}}}, "+3": {"mean_from_its_crystal_eV": {"r²SCAN": -0.41, "r²SCAN+rVV10": -0.55, "PBEsol": -0.54}, "mean_from_the_free_atom_eV": {"r²SCAN": -5.81, "r²SCAN+rVV10": -6.34, "PBEsol": -7.22, "HSE06": -5.54, "DD-PBE0": -5.68}, "r²SCAN_lowest_sites": {"cell 1": {"from_its_crystal_eV": -0.06, "charge_correction_in_that_eV": 0.28, "film's_bonds_changed": {"broken": {"Ta–N": 2}, "made": {"Ta–N": 1}}, "neighbours_Å": "N 1.93, N 2.08, N 2.19, N 2.19, N 2.26", "guest's_Bader_charge_e": 0.98, "cell's_moment_μB": 0, "atoms_within_3.6_Å_of_the_guest_xyz": "N -0.71 -1.76 0.36; N -2.04 0.41 0.01; N -0.25 -0.62 -2.08; N -0.22 0.22 2.17; N 1.95 -1.12 -0.18; Ta 0.38 -1.71 2.26; Ta -2.23 -0.42 -1.86; N 2.01 2.10 -0.47; Ta 3.06 0.43 -0.46; Ta 1.50 -1.54 -2.30; Ta -2.68 -1.24 1.30; Ta -0.99 -3.25 -0.89; N -1.53 3.15 -0.35; N 2.55 0.43 -2.45; Ta -2.77 2.18 0.73"}, "cell 2": {"from_its_crystal_eV": -0.76, "charge_correction_in_that_eV": 0.18, "film's_bonds_changed": {"broken": {"Ta–N": 9}, "made": {"Ta–N": 8}}, "neighbours_Å": "N 2.00, N 2.01, N 2.07, N 2.08, N 2.18", "guest's_Bader_charge_e": 0.93, "cell's_moment_μB": 0, "atoms_within_3.6_Å_of_the_guest_xyz": "N 0.16 -1.85 0.75; N 1.24 1.37 0.78; N 1.14 -0.87 -1.49; N -0.39 1.82 -0.92; N -1.28 0.88 1.52; Ta -2.27 1.57 -0.17; Ta 0.42 0.95 2.59; Ta 2.05 -2.07 0.05; N -3.02 -0.46 0.06; N 2.87 -0.80 1.22; Ta 1.46 2.79 -0.75; N 0.62 -0.84 3.31; N -2.53 0.89 -2.24; Ta 0.33 -2.42 -2.52; Ta -2.96 -0.32 2.01"}}}}, "charges_with_no_value": {"0": "In r²SCAN an electron lies in the film, away from the guest, in most or all of the cells."}, "doubts": ["Some of these results are doubtful; see the notes after them."], "notes_on_the_results": {"doubts": ["At charge −1 in cell 1, in r²SCAN, r²SCAN+rVV10, PBEsol, HSE06 and DD-PBE0, an electron lies in the film, away from the guest."]}, "run_times": ["the guest's starting places, by geometry alone, 2 runs: 7 s each on 4 vCPUs (Intel Xeon).", "relaxations with a learned potential, and not DFT, 20 runs (113 atoms): 7 to 18 s each on one shared H100.", "relaxations at each charge, in r²SCAN at the searches' cutoff, in our DFT code, 2 runs (113 atoms): 214 to 228 s each on one H100.", "single points in r²SCAN, then r²SCAN+rVV10, then PBEsol, with the search for lower states, in our DFT code, 10 runs (112 to 113 atoms): 168 to 1,155 s each on 8 vCPUs (AMD EPYC, AMD EPYC 9755, Intel Xeon).", "single points in HSE06, then DD-PBE0, with the search for lower states, in our DFT code, 2 runs (112 atoms): 21 to 22 s each on one H200.", "single points in HSE06, then DD-PBE0, with the search for lower states, in our DFT code, 8 runs (113 atoms): 31 to 57 s each on one H100.", "relaxations of the film with the guest taken out, in r²SCAN at the searches' cutoff, in our DFT code, 2 runs (112 atoms): 357 to 403 s each on 4 vCPUs (AMD EPYC 9755).", "relaxations at each charge, in r²SCAN at the searches' cutoff, in our DFT code (113 atoms): 1,030 s on 4 vCPUs (AMD EPYC 9755).", "single points in r²SCAN, with the search for lower states, in our DFT code (112 atoms): 506 s on 8 vCPUs (AMD EPYC 9755).", "the free atom in r²SCAN, in our DFT code (1 atoms): 34 s on 8 vCPUs (AMD EPYC).", "the free atom in r²SCAN+rVV10, in our DFT code (1 atoms): 91 s on 8 vCPUs (Intel Xeon).", "the free atom in PBEsol, in our DFT code (1 atoms): 21 s on 8 vCPUs (AMD EPYC).", "the free atom in HSE06, in our DFT code (1 atoms): 59 s on 8 vCPUs (Intel Xeon).", "the free atom in DD-PBE0, in our DFT code (1 atoms): 70 s on 8 vCPUs (Intel Xeon).", "the guest's own crystal, relaxed in r²SCAN, in our DFT code (1 atoms): 12 s on 8 vCPUs (AMD EPYC).", "the guest's own crystal, relaxed in r²SCAN+rVV10, in our DFT code (1 atoms): 25 s on 8 vCPUs (Intel Xeon).", "the guest's own crystal, relaxed in PBEsol, in our DFT code (1 atoms): 13 s on 8 vCPUs (AMD EPYC)."]}